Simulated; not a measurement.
{"conductor": "CoSi2 (fluorite)", "boundary": "Σ11 (113)[1-10] symmetric tilt boundary", "disorientation_deg": 50.5, "guest": "P in place of Si", "series": ["The resistance that guests add to the Σ11 (113)[1-10] symmetric tilt boundary of CoSi2 (fluorite)", "The resistance that P adds to conductors' grain boundaries"], "method": "Landauer transmission at zero bias between two semi-infinite perfect crystals, from plane-wave PAW DFT in our DFT code, in r²SCAN, PBEsol and LAK (the meta-GGA of Lebeda, Aschebrock and Kümmel), all on one structure. The junction's potential comes from a slab of 181 atoms, with about 15 Å or more of each crystal, k-points that span 38 Å or more, a Gaussian smearing of 0.1 eV and no search for lower electronic states. Each crystal's potential comes from a bulk run of its own. The plane waves fade out smoothly around 510 eV in r²SCAN, 390 eV in PBEsol and 570 eV in LAK. The conductance per area, G, is averaged over the electrons' energies at 300 K, with the atoms at rest, and is summed over 392 inequivalent k-points in r²SCAN, which the program refined. With G₁ and G₂ the perfect crystals' ballistic conductances, the specific resistance is 1/G − (1/G₁ + 1/G₂)/2, a formula that takes the arriving electrons' directions to be randomised. 1 fΩ m² is 10⁻¹⁵ Ω m². Those sizes and methods are of the cell with 2.13 guests per nm². The clean boundary has the same cutoffs, in its own repeat.", "structure_found_by": "The clean boundary is flat, ordered and at 0 K. 2,272 trials on interatomic potentials, ranked by the learned potential PET-MAD, proposed its forms, at the crystal's own composition. r²SCAN relaxed the best in a periodic bicrystal, whose boundaries are about 12 Å apart, and this is the lowest that ended soundly, or the simplest that ties with it. It was then set between two perfect crystals at r²SCAN's lattice, which were held at the offset of that bicrystal's grains, and r²SCAN relaxed the 18 Å between them again, in a slab with about 7 Å or more of each. At 1.07 guests per nm², a learned potential proposed the guest's sites, r²SCAN relaxed 11 of them, and the lowest sound one was taken. Each denser cell starts from that site in a smaller repeat, with no new search, so it needn't be the lowest form at its coverage, and whether it would form wasn't calculated. Every cell was relaxed as a bicrystal with guests at one of its two boundaries, whose grains could part and slide, and then between perfect crystals as the clean one was. The guests are an ordered array, and not a random one. The dilute guest had no moment over 0.1 μB, so no cell has spin.", "tests": "On 15 ordered grain boundaries in 11 conductors, 25 Å of each crystal in the slab changed the resistance by at most 0.5%. Relaxing a region about 10 Å thicker around each of those boundaries changed its resistance by at most 2%. As a second code, SIESTA with TBtrans repeated 200 of our smaller ordered boundaries in PBEsol, on the same structures and by the same formula. Of those, 95 had a guest, and 183 were drawn at random. It gave no result on 2 more. Our DFT code's whole resistance differed from SIESTA's by a median 1.3%, and by at most 20%. In seven null tests, in which the guest was the host's own atom in a shaken supercell, the resistance came within 1.5% of the clean boundary's, and our margin for a real change is twice that. Without the refined run, what the guests add in the main method moved by a median 0.2% of the clean boundary's resistance, and by at most 3%, in 51 cells of 19 cases. A null test at copper's coherent twin was then 3.6% off, so without that run the margin is 7% at a boundary that reflects under a tenth.", "lab_check": "We found no usable measurement of what a known amount of an impurity adds to a boundary's resistance. On elemental metals' clean boundaries this method missed its lab check, as in earlier studies, since real polycrystals resisted up to several times as much.", "the_dilute_site": {"about": "In r²SCAN, PBEsol and RPBE, on r²SCAN's structures, scaled to each method's lattice, at a fixed length and at 0 K. A negative energy favours the boundary over the guest's lowest such site in the bulk. In 20 tests, twice the area moved such an energy by about 0.04 eV on average (3 to 6% of the mean size), and by 0.2 eV at most. The lab check above isn't of these energies.", "sort": "in place of Si", "distance_from_the_boundary's_plane_A": 1.08, "segregation_energy_eV": {"r²SCAN": -0.26, "PBEsol": -0.25, "RPBE": -0.26}}, "by_coverage": [{"guests_per_nm2": 1.07, "guests'_spacing_along_their_rows_and_between_those_A": [8.4, 11.1], "doubts": ["Some of these results are doubtful; see the notes after them."], "results": {"r²SCAN": {"specific_resistance_fOhm_m2": 2.14, "conductance_per_fOhm_m2": 0.2954, "perfect_crystal's_ballistic_conductance_per_fOhm_m2": 0.802, "percent_of_channels_reflected": 63.1, "program's_estimate_of_the_k_sum's_error_in_the_conductance_percent": 0.5}, "PBEsol": {"specific_resistance_fOhm_m2": 2.01, "conductance_per_fOhm_m2": 0.3081, "perfect_crystal's_ballistic_conductance_per_fOhm_m2": 0.811, "percent_of_channels_reflected": 62.0, "program's_estimate_of_the_k_sum's_error_in_the_conductance_percent": 0.5}, "LAK": {"specific_resistance_fOhm_m2": 2.23, "conductance_per_fOhm_m2": 0.2864, "perfect_crystal's_ballistic_conductance_per_fOhm_m2": 0.794, "percent_of_channels_reflected": 63.9, "program's_estimate_of_the_k_sum's_error_in_the_conductance_percent": 0.6}}, "clean_boundary's_specific_resistance_fOhm_m2": {"r²SCAN": 1.99, "PBEsol": 1.87, "LAK": 2.06}, "added_resistance_fOhm_m2": {"r²SCAN": 0.15, "PBEsol": 0.14, "LAK": 0.17}, "added_as_percent_of_the_clean": {"r²SCAN": 8, "PBEsol": 7, "LAK": 8}, "agreement": "All 3 methods with a value have it raise the resistance, by 7% to 8%.", "in_r²SCAN": {"guest's_neighbours_within_1.25_times_its_shortest_bonds_A": {"Co": [2.16, 2.16, 2.35], "Si": [2.18, 2.51, 2.55, 2.58]}, "widening_over_the_clean_boundary_A": -0.01, "grains'_slide_from_the_start_A": 0.01, "largest_change_in_a_distance_under_3.5_A_from_the_start_A": 0.01, "guest's_Bader_charge_e": "left out, as the program doubted its basins"}, "notes_on_the_results": {"doubts": ["In r²SCAN and PBEsol and LAK this cell or the clean one lacks the second, refined self-consistent run, so their difference is less sure."]}}, {"guests_per_nm2": 2.13, "guests'_spacing_along_their_rows_and_between_those_A": [6.5, 7.2], "doubts": ["Some of these results are doubtful; see the notes after them."], "results": {"r²SCAN": {"specific_resistance_fOhm_m2": 2.37, "conductance_per_fOhm_m2": 0.2767, "perfect_crystal's_ballistic_conductance_per_fOhm_m2": 0.802, "percent_of_channels_reflected": 65.5, "program's_estimate_of_the_k_sum's_error_in_the_conductance_percent": 0.6}, "PBEsol": {"specific_resistance_fOhm_m2": 2.21, "conductance_per_fOhm_m2": 0.2899, "perfect_crystal's_ballistic_conductance_per_fOhm_m2": 0.81, "percent_of_channels_reflected": 64.2, "program's_estimate_of_the_k_sum's_error_in_the_conductance_percent": 0.6}, "LAK": {"specific_resistance_fOhm_m2": 2.48, "conductance_per_fOhm_m2": 0.2675, "perfect_crystal's_ballistic_conductance_per_fOhm_m2": 0.796, "percent_of_channels_reflected": 66.4, "program's_estimate_of_the_k_sum's_error_in_the_conductance_percent": 0.6}}, "clean_boundary's_specific_resistance_fOhm_m2": {"r²SCAN": 1.99, "PBEsol": 1.87, "LAK": 2.06}, "added_resistance_fOhm_m2": {"r²SCAN": 0.38, "PBEsol": 0.34, "LAK": 0.42}, "added_as_percent_of_the_clean": {"r²SCAN": 19, "PBEsol": 18, "LAK": 20}, "agreement": "All 3 methods with a value have it raise the resistance, by 18% to 20%.", "in_r²SCAN": {"guest's_neighbours_within_1.25_times_its_shortest_bonds_A": {"Co": [2.17, 2.17, 2.34], "Si": [2.18, 2.52, 2.53, 2.59]}, "widening_over_the_clean_boundary_A": -0.02, "grains'_slide_from_the_start_A": 0.05, "largest_change_in_a_distance_under_3.5_A_from_the_start_A": 0.05, "guest's_Bader_charge_e": "left out, as the program doubted its basins"}, "notes_on_the_results": {"doubts": ["In r²SCAN and PBEsol and LAK this cell or the clean one lacks the second, refined self-consistent run, so their difference is less sure."]}}], "the_boundary": {"about": "In r²SCAN, for the clean boundary in the periodic bicrystal. A bond joins unlike atoms within 2.88 Å. An atom is disturbed if its neighbours lie, as a root mean square, over a tenth of the shortest bond from their places in either grain.", "lattice_constants_A": [5.316, 5.316, 5.316], "energy_J_m2": 1.024, "excess_volume_A3_per_A2": 0.06, "repeat's_area_A2": 46.9, "the_boundary's_plane_is": "no mirror or glide plane", "disturbed_atoms_per_nm2": 44.8, "net_bonds_missing_per_nm2": -2.1, "shortest_distances_A": {"bicrystal": {"Co–Co": 2.54, "Co–Si": 2.19, "Si–Si": 2.24}, "bulk": {"Co–Co": 3.76, "Co–Si": 2.3, "Si–Si": 2.66}}}, "structure_at_2.13_guests_per_nm2": {"guest's_place_among_the_atoms_between_counted_from_0": 37, "repeat_in_the_plane_A": [[7.5173, 0.0, 0.0], [1.8793, 6.233, 0.0]], "lower_crystal": {"fills_the_heights_below_A": 2.794, "vectors_A": [[-3.7587, 0.0, 0.0], [1.8793, -6.233, 0.0], [1.8793, -2.8332, 1.6027]], "atoms_A": [["Co", 1.879, 0.633, 0.39], ["Si", 1.879, 1.766, 2.393], ["Si", 1.879, 4.033, 6.4]]}, "atoms_between_A": [["Si", 3.759, 3.466, 3.2], ["Si", 7.516, 3.465, 3.199], ["Co", 7.515, 1.194, 3.59], ["Co", 3.761, 1.195, 3.59], ["Si", 5.638, 5.161, 4.003], ["Si", 1.877, 5.162, 4.002], ["Si", 5.638, 0.628, 4.789], ["Si", 1.879, 0.619, 4.77], ["Co", 3.758, 4.595, 5.219], ["Co", 7.515, 4.596, 5.218], ["Si", 7.51, 2.328, 5.588], ["Si", 3.763, 2.325, 5.592], ["Si", 1.878, 4.037, 6.417], ["Si", 5.636, 4.04, 6.429], ["Co", 1.876, 1.738, 6.763], ["Co", 5.636, 1.751, 6.798], ["Si", 7.523, 5.718, 7.216], ["Si", 3.751, 5.717, 7.223], ["Si", 7.519, 1.184, 7.975], ["Si", 3.753, 1.183, 7.979], ["Co", 1.875, 5.163, 8.486], ["Co", 5.639, 5.176, 8.491], ["Si", 1.883, 2.852, 8.689], ["Si", 5.631, 2.89, 8.751], ["Si", 7.445, 4.603, 9.66], ["Si", 3.84, 4.591, 9.683], ["Co", 7.531, 2.329, 10.032], ["Co", 3.746, 2.273, 10.042], ["Si", 7.484, 0.054, 10.465], ["Si", 5.659, 6.139, 10.595], ["Co", 1.882, 4.022, 10.753], ["Si", 1.878, 1.527, 10.944], ["Si", 5.643, 1.71, 10.997], ["Co", 3.686, 5.568, 12.037], ["Co", 7.599, 5.63, 12.041], ["Si", 3.553, 3.218, 12.116], ["Si", 7.724, 3.251, 12.121], ["P", 5.667, 1.448, 13.163], ["Si", 1.874, 1.405, 13.2], ["Si", 5.635, 5.96, 13.445], ["Si", 1.885, 6.029, 13.569], ["Co", 3.798, 2.061, 14.068], ["Co", 7.501, 2.139, 14.093], ["Si", 3.773, 4.376, 14.371], ["Si", 7.515, 4.42, 14.369], ["Si", 1.896, 2.694, 15.336], ["Si", 5.639, 2.714, 15.354], ["Co", 5.642, 4.983, 15.526], ["Co", 1.887, 4.964, 15.548], ["Si", 7.524, 0.987, 16.1], ["Si", 3.769, 0.983, 16.106], ["Si", 7.521, 5.526, 16.825], ["Si", 3.768, 5.525, 16.824], ["Co", 5.646, 1.556, 17.291], ["Co", 1.888, 1.553, 17.287], ["Si", 1.886, 3.849, 17.627], ["Si", 5.647, 3.858, 17.626], ["Si", 7.528, 2.138, 18.475], ["Si", 3.765, 2.138, 18.475], ["Co", 3.768, 4.407, 18.833], ["Co", 7.525, 4.408, 18.837], ["Si", 5.648, 0.433, 19.284], ["Si", 1.887, 0.433, 19.282], ["Si", 5.645, 4.973, 20.054], ["Si", 1.889, 4.973, 20.052], ["Co", 7.527, 1.005, 20.473], ["Co", 3.768, 1.004, 20.472], ["Si", 3.769, 3.277, 20.859], ["Si", 7.527, 3.278, 20.859]], "upper_crystal": {"fills_the_heights_above_A": 21.265, "vectors_A": [[3.7587, 0.0, 0.0], [-1.8793, 6.233, 0.0], [-1.8793, 2.8332, 1.6027]], "atoms_A": [["Co", 7.527, 5.545, 12.45], ["Si", 7.527, 4.411, 14.454], ["Si", 7.527, 2.145, 18.46]]}}, "run_times": ["r²SCAN relaxation between two leads, in our DFT code (121 atoms): 16 s on one H200.", "r²SCAN relaxation of a bicrystal and its third vector, in our DFT code, 2 runs (90 to 180 atoms): 42 to 142 s each on 32 vCPUs (AMD EPYC).", "r²SCAN relaxation of a bicrystal and its third vector, in our DFT code, 2 runs (90 to 180 atoms): 11 to 14 s each on one H200.", "r²SCAN relaxation between two leads, in our DFT code, 2 runs (121 to 242 atoms): 120 to 457 s each on 32 vCPUs (AMD EPYC).", "r²SCAN transmission in our DFT code (362 atoms): 377 s on one H100.", "PBEsol transmission in our DFT code (362 atoms): 324 s on one H100.", "LAK transmission in our DFT code (362 atoms): 438 s on one H100.", "r²SCAN transmission in our DFT code, 2 runs (181 atoms): 1,293 to 1,387 s each on 32 vCPUs (AMD EPYC).", "PBEsol transmission in our DFT code, 2 runs (181 atoms): 1,157 to 5,811 s each on 32 vCPUs (AMD EPYC, Intel Xeon).", "LAK transmission in our DFT code, 2 runs (181 atoms): 3,809 to 6,207 s each on 32 vCPUs (AMD EPYC, Intel Xeon)."]}